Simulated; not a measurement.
{"formula": "V6Si5", "space_group": "Ibam", "property": "phonon spectrum", "method": {"name": "harmonic phonons by finite displacements in r²SCAN", "program": "The DFT code for the forces and phonopy 4.13 for the interpolation, with our own scripts for the force constants and sums", "known_error": "In our tests on crystals that r²SCAN makes magnetic metals, the highest optical frequency at Γ, without any longitudinal shift, was typically 4% from the measured one and at worst 19% (12 crystals), but it gave a stable ferromagnet (hcp Co) a large imaginary mode in two programs."}, "notes": ["The force constants are from frozen waves at 10 distinct wavevectors, on a superlattice that is at least 14 Å across.", "The k-mesh stands for a supercell 41 Å across, and not the 48 or more that we aim at in a metal, to keep within our limits on one calculation's memory and time.", "The electrons are smeared by 0.15 eV, which weakens any anomaly that comes from the Fermi surface.", "The sums over the modes are given whether or not the crystal survives to each temperature, and leave out anharmonicity, thermal expansion, the electrons' part and the spins' part.", "The forces are those of its calculated ferrimagnetic order at 0 K.", "The k-points can move a metal's low modes far: in our tests a denser mesh raised one by half in one metal, and made a large imaginary one real in another.", "The spectrum is that of this magnetic state, and weak moments that the real metal lacks could hide an instability.", "An instability that the Fermi surface causes between the calculated wavevectors could be missed, as could a weak one to a uniform strain.", "The Debye temperature is that of a Debye spectrum with the same mean frequency, and can lie far from the usual one, which rests on the sound waves.", "The dispersion's lines are in the reciprocal axes of the conventional cell, and run from Γ up to the wave that doubles the primitive cell. A point with * is interpolated, which is least sure for the lowest branches, and can make a real mode imaginary.", "Wavevectors q are in the reciprocal axes of the conventional cell. After ≡ comes the shortest equivalent one.", "The remaining notes are on the crystal's structure and ground state.", "r²SCAN can give a metal moments that are too large, or that the real one lacks, and can choose the wrong order."], "values": {"has_imaginary_modes": false, "highest_frequency_cm-1": 515, "optical_frequencies_at_gamma_cm-1": [149, 152, 163, 169, 173, 173, 173, 182, 186, 187, 188, 189, 189, 190, 194, 201, 204, 217, 218, 222, 227, 239, 239, 247, 251, 263, 263, 273, 275, 281, 285, 286, 292, 297, 302, 304, 315, 318, 323, 324, 325, 350, 351, 351, 358, 362, 369, 370, 375, 377, 391, 393, 408, 432, 441, 451, 454, 454, 500, 500, 505, 512, 515], "frequencies_at_zone_boundary_cm-1": {"q = (0, 0, 1) ≡ (0, 1, 0)": [83, 96, 102, 107, 151, 155, 160, 169, 171, 173, 176, 179, 195, 199, 200, 200, 203, 204, 210, 215, 217, 227, 228, 229, 231, 235, 241, 245, 251, 252, 256, 275, 276, 279, 285, 290, 292, 301, 304, 304, 313, 318, 322, 328, 335, 343, 347, 355, 355, 360, 366, 374, 379, 392, 395, 410, 435, 469, 469, 478, 481, 483, 491, 494, 502, 510], "q = (1/2, 1/2, 0)": [102, 112, 122, 123, 151, 153, 163, 163, 171, 177, 179, 185, 185, 186, 188, 189, 193, 195, 198, 209, 218, 218, 225, 229, 231, 242, 242, 247, 259, 261, 262, 264, 272, 273, 285, 291, 297, 300, 300, 302, 314, 317, 328, 339, 341, 344, 346, 347, 359, 360, 370, 375, 382, 392, 394, 398, 447, 451, 457, 474, 475, 484, 496, 501, 504, 514], "q = (0, 1/2, 1/2)": [146, 146, 164, 164, 168, 168, 182, 182, 183, 183, 188, 188, 192, 192, 197, 197, 205, 205, 214, 214, 221, 221, 224, 224, 229, 229, 242, 242, 247, 247, 262, 262, 288, 288, 298, 298, 304, 304, 310, 310, 325, 325, 334, 334, 347, 347, 353, 353, 361, 361, 370, 370, 397, 397, 417, 417, 420, 420, 468, 468, 473, 473, 496, 496, 512, 512], "q = (1/2, 0, 1/2)": [156, 156, 162, 162, 173, 173, 176, 176, 182, 182, 184, 184, 192, 192, 199, 199, 207, 207, 208, 208, 212, 212, 215, 215, 219, 219, 248, 248, 270, 270, 274, 274, 284, 284, 284, 284, 311, 311, 319, 319, 320, 320, 335, 335, 339, 339, 351, 351, 361, 361, 374, 374, 384, 384, 412, 412, 430, 430, 468, 468, 475, 475, 496, 496, 511, 511]}, "dispersion_cm-1": {"(ζ, 0, 0)": {"ζ = 0": [0, 0, 0, 149, 152, 163, 169, 173, 173, 173, 182, 186, 187, 188, 189, 189, 190, 194, 201, 204, 217, 218, 222, 227, 239, 239, 247, 251, 263, 263, 273, 275, 281, 285, 286, 292, 297, 302, 304, 315, 317, 323, 324, 325, 350, 351, 351, 358, 362, 369, 370, 375, 377, 391, 393, 408, 432, 441, 451, 454, 454, 500, 500, 505, 512, 515], "ζ = 1/2*": [106, 109, 129, 134, 136, 143, 161, 172, 175, 176, 176, 180, 183, 186, 187, 187, 195, 198, 200, 201, 217, 225, 226, 228, 234, 237, 245, 249, 258, 259, 260, 264, 273, 283, 286, 291, 296, 297, 298, 302, 314, 314, 330, 339, 340, 341, 343, 355, 356, 360, 368, 375, 382, 393, 394, 399, 451, 458, 458, 463, 468, 492, 495, 501, 504, 513], "ζ = 1": [83, 96, 102, 107, 151, 155, 160, 169, 171, 173, 176, 179, 195, 199, 200, 200, 203, 204, 210, 215, 217, 227, 228, 229, 231, 235, 241, 245, 251, 252, 256, 275, 276, 279, 285, 290, 292, 301, 304, 304, 313, 318, 322, 328, 335, 343, 347, 355, 355, 360, 366, 374, 379, 392, 395, 410, 435, 469, 469, 478, 481, 483, 491, 494, 502, 510]}, "(0, ζ, 0)": {"ζ = 0": [0, 0, 0, 149, 152, 163, 169, 173, 173, 173, 182, 186, 187, 188, 189, 189, 190, 194, 201, 204, 217, 218, 222, 227, 239, 239, 247, 251, 263, 263, 273, 275, 281, 285, 286, 292, 297, 302, 304, 315, 317, 323, 324, 325, 350, 351, 351, 358, 362, 369, 370, 375, 377, 391, 393, 408, 432, 441, 451, 454, 454, 500, 500, 505, 512, 515], "ζ = 1/2*": [46, 52, 87, 135, 137, 157, 164, 169, 172, 180, 182, 183, 190, 192, 193, 194, 200, 201, 203, 210, 215, 222, 225, 229, 239, 240, 246, 246, 252, 262, 265, 275, 281, 283, 285, 289, 295, 304, 304, 305, 315, 322, 323, 327, 342, 346, 350, 356, 357, 361, 372, 375, 377, 392, 394, 410, 434, 453, 460, 462, 466, 495, 499, 499, 507, 513], "ζ = 1": [83, 96, 102, 107, 151, 155, 160, 169, 171, 173, 176, 179, 195, 199, 200, 200, 203, 204, 210, 215, 217, 227, 228, 229, 231, 235, 241, 245, 251, 252, 256, 275, 276, 279, 285, 290, 292, 301, 304, 304, 313, 318, 322, 328, 335, 343, 347, 355, 355, 360, 366, 374, 379, 392, 395, 410, 435, 469, 469, 478, 481, 483, 491, 494, 502, 510]}, "(0, 0, ζ)": {"ζ = 0": [0, 0, 0, 149, 152, 163, 169, 173, 173, 173, 182, 186, 187, 188, 189, 189, 190, 194, 201, 204, 217, 218, 222, 227, 239, 239, 247, 251, 263, 263, 273, 275, 281, 285, 286, 292, 297, 302, 304, 315, 317, 323, 324, 325, 350, 351, 351, 358, 362, 369, 370, 375, 377, 391, 393, 408, 432, 441, 451, 454, 454, 500, 500, 505, 512, 515], "ζ = 1/2*": [141, 154, 159, 161, 171, 172, 176, 182, 183, 183, 187, 191, 191, 197, 198, 200, 205, 206, 210, 215, 216, 216, 225, 227, 229, 235, 241, 242, 244, 248, 261, 262, 284, 295, 296, 299, 302, 305, 310, 313, 318, 331, 332, 335, 346, 347, 352, 354, 357, 366, 368, 369, 396, 398, 417, 417, 419, 420, 464, 471, 472, 472, 496, 497, 510, 513], "ζ = 1": [83, 96, 102, 107, 151, 155, 160, 169, 171, 173, 176, 179, 195, 199, 200, 200, 203, 204, 210, 215, 217, 227, 228, 229, 231, 235, 241, 245, 251, 252, 256, 275, 276, 279, 285, 290, 292, 301, 304, 304, 313, 318, 322, 328, 335, 343, 347, 355, 355, 360, 366, 374, 379, 392, 395, 410, 435, 469, 469, 478, 481, 483, 491, 494, 502, 510]}}, "density_of_states": {"bin_width_cm-1": 40, "percent_of_modes": [0, 0, 1, 5, 18, 15, 10, 12, 13, 9, 3, 7, 7]}, "mean_frequency_cm-1": 292, "mean_frequency_by_element_cm-1": {"V": 254, "Si": 338}, "debye_temperature_of_the_mean_frequency_K": 560, "widest_gap_cm-1": 0, "zero_point_energy_meV_per_atom": 54.3, "vibrational_free_energy_meV_per_atom": {"50 K": 54, "100 K": 53, "200 K": 45, "298 K": 28, "600 K": -63, "1000 K": -240}, "vibrational_entropy_J_per_K_mol_atoms": {"50 K": 0.5, "100 K": 3.6, "200 K": 12.6, "298 K": 20.3, "600 K": 36.2, "1000 K": 48.6}, "isochoric_heat_capacity_J_per_K_mol_atoms": {"50 K": 1.7, "100 K": 8.3, "200 K": 17.4, "298 K": 20.9, "600 K": 23.8, "1000 K": 24.5}, "isochoric_specific_heat_at_298_K_J_per_g_K": 0.516, "mean_on_site_force_constant_N_per_m": {"V": 218, "Si": 209}, "rms_displacement_along_one_axis_at_298_K_Å": {"V": 0.06, "Si": 0.064}, "rms_displacement_along_one_axis_at_0_K_Å": {"V": 0.039, "Si": 0.045}, "rms_displacement_by_axis_at_298_K_Å": {"V": {"a": 0.058, "b": 0.06, "c": 0.061}, "Si": {"a": 0.06, "b": 0.06, "c": 0.07}}}, "structure": {"cell": {"a": 7.46, "b": 15.864, "c": 4.806}, "sites": [["V", "8g", 0, 0.3107, 0.25], ["V", "8j", 0.116, 0.1429, 0], ["V", "8j", 0.2466, 0.4349, 0], ["Si", "4a", 0, 0, 0.25], ["Si", "8j", 0.0898, 0.5635, 0], ["Si", "8j", 0.2013, 0.7862, 0]], "relaxed_in": "r²SCAN", "starting_structure": "a measured one from the Crystallography Open Database"}, "ground_state": {"method": "r²SCAN", "program": "dft", "energy_above_hull_meV_per_atom": 6, "magnetic_order": "ferrimagnetic"}, "notes_on_the_results": {"notes": ["The zone's boundary is listed only where a wave doubles the cell. The softest mode there has 70% of its kinetic energy on V and 30% on Si, and moves the atoms mostly along c.", "The spectrum has no gap wider than 6 cm⁻¹."]}, "run_times": {"this_property": ["r²SCAN single point, 107 runs (spin-polarised): from 26 s (22 atoms, 192 k-points) to 15 min (66 atoms, 64 k-points) on 16 vCPUs (AMD EPYC), summing to 11 h.", "r²SCAN single point, 61 runs (132 atoms, 32 k-points, spin-polarised): 11 to 22 min each on 32 vCPUs, summing to 14 h.", "phonopy, phonon spectrum and thermal properties from given force constants (22 atoms): 5 s on 4 vCPUs (Intel Xeon).", "phonopy, phonon density of states from given force constants (22 atoms): 3 s on 4 vCPUs (Intel Xeon).", "phonopy, phonon dispersion from given force constants (22 atoms): 2 s on 4 vCPUs (Intel Xeon).", "Together these used 632 vCPU-hours."]}}